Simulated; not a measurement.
{"formula": "C22H20F12HgN4P2", "space_group": "P-1", "property": "refractive index and optical absorption", "method": {"name": "r²SCAN+rVV10 by independent particles, moved to HSE06's gap, without excitons, local fields, phonons or spin–orbit coupling", "program": "dft", "known_error": "In our tests on three crystals of molecules or rare-gas atoms the refractive index was 6 to 9% too high, partly because their relaxed cells are denser than the measured ones."}, "notes": ["If p, d or f levels of Hg form a band edge, spin–orbit coupling mixes them, which can brighten a weak or forbidden transition, though not one that parity forbids, and can shrink the spread between polarisations.", "The onsets rest on HSE06's gap, which is too narrow in such crystals, and leave out excitons, which lower a real edge and so take back much of that error, or reverse it. In our two tests, that gap lay 0.3 and 0.4 eV above the measured edge of absorption.", "Coordinates of k are in the reciprocal axes of the conventional cell.", "The remaining notes are on the crystal's structure and ground state.", "In a crystal of molecules, the gap in r²SCAN+rVV10 was typically 35 to 45% narrower than by G₀W₀ in our tests."], "caution": "Some of these results are doubtful; see the notes after them.", "structure": {"cell": {"a": 8.283, "b": 9.363, "c": 9.555, "alpha": 62.85, "beta": 63.55, "gamma": 72.7}, "sites": [["N", "2i", 0.1995, 0.9922, 0.2115], ["N", "2i", 0.289, 0.1729, 0.9599], ["H", "2i", 0.027, 0.0689, 0.5647], ["H", "2i", 0.0506, 0.5113, 0.8311], ["H", "2i", 0.1822, 0.8113, 0.4458], ["H", "2i", 0.2203, 0.1332, 0.6424], ["H", "2i", 0.2373, 0.4276, 0.2155], ["H", "2i", 0.3053, 0.5947, 0.316], ["H", "2i", 0.3558, 0.0403, 0.3116], ["H", "2i", 0.3817, 0.3757, 0.7481], ["H", "2i", 0.4256, 0.1988, 0.7064], ["H", "2i", 0.4738, 0.2698, -0.0126], ["Hg", "1a", 0, 0, 0], ["C", "2i", 0.0249, 0.4415, 0.7802], ["C", "2i", 0.0498, 0.747, 0.3362], ["C", "2i", 0.0965, 0.8678, 0.3703], ["C", "2i", 0.1184, 0.2276, 0.677], ["C", "2i", 0.1379, 0.5253, 0.244], ["C", "2i", 0.1548, 0.3185, 0.7393], ["C", "2i", 0.1785, 0.0558, 0.0616], ["C", "2i", 0.1764, 0.62, 0.3003], ["C", "2i", 0.3244, 0.2702, 0.778], ["C", "2i", 0.3218, 0.0702, 0.2043], ["C", "2i", 0.3789, 0.1835, 0.0453], ["P", "2i", 0.3489, 0.7401, 0.7149], ["F", "2i", 0.131, 0.7466, 0.7816], ["F", "2i", 0.3375, 0.9157, 0.5653], ["F", "2i", 0.3225, 0.8287, 0.8371], ["F", "2i", 0.3591, 0.5655, 0.8632], ["F", "2i", 0.375, 0.6535, 0.5916], ["F", "2i", 0.435, 0.2625, 0.3526]], "relaxed_in": "r²SCAN+rVV10", "starting_structure": "a measured one from the Crystallography Open Database"}, "values": {"refractive_index_at_long_wavelengths": 1.7, "electronic_permittivity": 2.89, "refractive_index_at_589_nm": 1.73, "refractive_index_at_589_nm_by_polarisation": {"at 49° from c": 1.64, "at 39° from b": 1.71, "at 27° from a": 1.84}, "birefringence_at_long_wavelengths": 0.178, "birefringence_at_589_nm": 0.201, "abbe_number": 29, "onset_of_direct_absorption_at_1_per_μm_eV": 5.07, "onset_above_band_gap_eV": 0.32, "onset_of_direct_absorption_at_10_per_μm_eV": 5.12, "direct_absorption_at_589_nm_per_μm": 0, "efficiency_of_an_ideal_solar_cell_0.5_μm_thick_by_direct_absorption_percent": 0.0}, "ground_state": {"method": "r²SCAN+rVV10", "program": "dft", "energy_above_hull_meV_per_atom": 183, "magnetic_order": "none"}, "notes_on_the_results": {"notes": ["Every transition is moved up by 0.79 eV, which makes the least direct gap 4.77 eV, as in HSE06. The band gap in HSE06 is 4.75 eV, and without phonons nothing is absorbed between the two.", "The transition across r²SCAN+rVV10's least direct gap, at the zone-boundary point k = (0.5, 0, 0), is weak: its Kane energy 2|p|²/m is 0.03 eV, as a mean over polarisations. The first transition at that point whose mean Kane energy is 1 eV or more lies 0.55 eV higher.", "Direct absorption that is under 1 per μm, but can still matter in a thick piece, begins at the least direct gap of 4.77 eV.", "Some polarisation reaches 1 per μm at 4.92 eV, and at 5.32 eV all of them do, a spread of 0.40 eV. The first polarisation lies at 58° from c and the last at 49° from c, 74° apart. In between, the strongest absorption falls back to 0.57 per μm, at 5.04 eV.", "Up to 12 eV, the mean ε₂, smoothed by 0.1 eV, has peaks of 3.6 at 6.0 eV, 1.1 at 7.1 eV, 1.6 at 7.7 eV and 1.8 at 10.1 eV.", "Spin–orbit coupling, which is left out, narrows the least direct gap by 0.06 eV, and may move the onsets by as much."]}, "run_times": {"this_property": ["HSE06 single point with band energies (61 atoms, 12 k-points, bands at 6 k-points): 56 s on 16 vCPUs (Intel Xeon).", "r²SCAN+rVV10 single point with independent-particle optics (61 atoms, 36 k-points, 265 bands, k·p interpolation between the k-points): 72 s on 16 vCPUs (AMD EPYC).", "r²SCAN+rVV10 single point with independent-particle optics (61 atoms, 36 k-points, 1 k-point for the optics, 91 empty bands): 67 s on 16 vCPUs (Intel Xeon).", "Together these used 52 vCPU-minutes."]}}